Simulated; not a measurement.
{"formula": "Ba2Cu2FeF12", "space_group": "P-1", "property": "altermagnetism and spin splitting", "method": {"name": "r²SCAN+U (U = 3 eV on Cu and 2.5 eV on Fe)", "program": "dft", "known_error": "Its classing of a given order agreed with a second analysis for all 137 antiferromagnets in our tests, so it is as sure as the calculated order and structure."}, "notes": ["These values belong to the calculated collinear order, which may well not be the real one, and another order would have others.", "In the calculated order, spins are parallel out to 3.06 Å, and opposed in all of the Cu–Fe pairs at 3.55 Å and in none of the Cu–Cu pairs at 4.72 Å. The real crystal's pattern can be another.", "The remaining notes are on the crystal's structure and ground state.", "In our tests on five chlorides and bromides, the gap in r²SCAN with a U was up to 1.5 eV too narrow. We have tested no fluoride, whose gap may be several eV too narrow.", "r²SCAN+U can choose the wrong magnetic order, or give one to a crystal that really has none.", "Where Cu is beyond divalent, the gap and the moments can be false: r²SCAN with a U gave both to LaCuO₃, whose films are paramagnetic metals (Wang et al., arXiv:2504.07369, 2025)."], "caution": "The crystal's structure or ground state is in some doubt; see the notes after the results.", "values": {"is_altermagnet": false, "largest_spin_moment_within_a_sphere_μB": 4.03}, "structure": {"cell": {"a": 5.314, "b": 6.878, "c": 7.366, "alpha": 64.56, "beta": 70.17, "gamma": 73.89}, "sites": [["Ba", "2i", 0.2093, 0.2943, 0.2664], ["Cu", "2i", 0.4402, 0.7245, 0.3353], ["Fe", "1a", 0, 0, 0], ["F", "2i", 0.0407, 0.7157, 0.0031], ["F", "2i", 0.0941, 0.8868, 0.266], ["F", "2i", 0.2554, 0.4666, 0.543], ["F", "2i", 0.3266, 0.8449, 0.5392], ["F", "2i", 0.3777, 0.0201, 0.8485], ["F", "2i", 0.4774, 0.3997, 0.8616]], "relaxed_in": "r²SCAN+U (U = 3 eV on Cu and 2.5 eV on Fe)", "starting_structure": "a guess, made by putting other elements into another crystal's structure, and relaxing or resizing it with learned potentials"}, "ground_state": {"method": "r²SCAN+U", "program": "dft", "energy_above_hull_meV_per_atom": 0, "magnetic_order": "antiferromagnetic", "kind_of_order_is_decided_in_this_method": false}, "notes_on_the_results": {"notes": ["It isn't an altermagnet, since a translation takes one spin's atoms to the other's, which makes the two spins' bands the same at every k-point. None of the orders that were searched is one.", "The remaining notes are on the crystal's structure and ground state.", "The magnetic order is undecided, since the lowest states are too close to rank with confidence."]}}